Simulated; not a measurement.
{"molecule": "Ru(dmbd)(CO)3", "what": "How tricarbonyl(2,3-dimethylbutadiene)ruthenium ionises, takes up an electron and breaks into ions, in the gas", "formula": "C9H10O3Ru", "ligands": {"dmbd": "2,3-dimethylbutadiene", "CO": "carbonyl"}, "about": "Each species is calculated as one molecule in vacuum, in its lowest form found. Molecules are chosen to fill series, and some have never been made.", "series": ["The ions of Ru(CO)3L (L neutral), in the gas", "The ions of Ru(dmbd)(CO)ₙ, in the gas", "Ions by the loss of L from Ru(CO)3L (L neutral), in the gas", "Ions by the loss of dmbd from Ru(dmbd)(CO)ₙ, in the gas", "Ions by the loss of CO from Ru(CO)3L (L neutral), in the gas", "Ions by the loss of CO from Ru(dmbd)(CO)ₙ, in the gas"], "method": {"program": "PySCF 2.15.1, with density fitting. Our own code converges most of its orbitals, by direct minimisation, moves the atoms, and does some of its sums in a faster order.", "structures": "Relaxed in ωB97X-D3(BJ) and def2-TZVP (def2-SVP on C and H past 12 atoms), with core potentials beyond Kr, and with diffuse s and p functions for an anion. Differences of its forces gave the harmonic vibrations. Hirshfeld's charges and spins rest on spherical, spin-restricted Hartree–Fock atoms in their ground configurations, with fractional fillings.", "search": "A neutral's shapes, conformers and spins were searched with the learned potential OrbMol-v2, and then with DFT. Each ion was relaxed in its likely spins, first in def2-SVP, from the neutral's structure, from forms that the potential proposed and, with up to 8 atoms, from stretched and bent ones. It's the lowest form that any start reached, even if its bonds changed. Other isomers weren't searched for, and may lie lower. For Ru(dmbd)(CO)3⁻, a low form with other bonds that the search had passed over was then tried in ωB97M-V. Whatever its spin, such a further form is given only if, with the shared terms, it's over 0.05 eV below the first in ωB97M-V, and below it in another functional too.", "energies": "Differences of single points on those structures, with all electrons and scalar relativity (X2C), in x2c-TZVPPall with diffuse s, p and d functions (on H, x2c-TZVPall with a diffuse s). Each electronic state is the lowest found in ωB97X-D3(BJ), and the other methods start from it. Open shells are unrestricted, and so is a singlet where that was found to lower it. The main method is ωB97M-V, whose VV10 term is added after convergence, and B2GP-PLYP is a double hybrid. Each species has the spin that is lowest in ωB97M-V, unless all three other functionals put another lower. PBE0, and r²SCAN more so, tend to spread a hole or an extra electron too widely, which makes such ions too stable. An anion counts only if it holds its electron, in ωB97M-V and at its own structure, since the energy of one that doesn't depends on the basis.", "shared_terms": "Every method's value includes the same spin–orbit shift, from two-component X2C with Boettger's screening, in a split-valence basis, with 30% exact and 70% non-collinear Slater exchange, whose spin part is scaled where a transition metal's spin would otherwise change. In tests that scaling itself lowered a state by up to 0.14 eV (2% of an ionisation energy), and which states had it isn't recorded. The shift can also miss much of a degenerate level's lowering, which matters most in small radicals of heavy metals. Adiabatic values and thresholds are for 0 K, with the same unscaled zero-point energies. Vertical ones have none. An affinity is positive where the anion lies below the neutral.", "neutrals_whose_search_was_refined_in_PBE0-D3(BJ)_in_dft": ["Ru(dmbd)(CO)3", "Ru(CO)3", "dmbd", "Ru(dmbd)(CO)2", "CO"]}, "checks_against_measurements": ["On 24 measured vertical ionisation energies of transition metals' compounds (d⁰ and d¹⁰ halides and oxides, metallocenes and two carbonyls), ωB97M-V is off by a mean of 0.22 eV (2.3%), which passes the limit of 5% that was set beforehand, as do its trends. It had no case like this one, so this counts as unchecked.", "On 23 measured adiabatic ionisation energies of transition metals' compounds (small oxides, carbonyls, Cp compounds and three monofluorides), ωB97M-V is off by a mean of 0.22 eV (2.9%), which passes the limit of 5% that was set beforehand, as do its trends. It had no case like this one, so this counts as unchecked.", "On 36 measured adiabatic electron affinities of transition metals' compounds (mostly oxides and carbonyls, with only two halides), ωB97M-V is off by a mean of 0.20 eV (9.8%), which passes the limit of 12% that was set beforehand, as do its trends. It had no case like this one, so this counts as unchecked.", "On 14 measured vertical detachment energies (two thirds of them of metal halides' closed-shell anions), ωB97M-V is off by a mean of 0.13 eV (2.7%), but that is too few to judge. It gave no value for 1 more. Its mean signed error is -2.0%, and its largest is 0.22 eV. Its differences between related molecules are 17% off, and 5 of the 5 that are clearly not zero have the right sign. The other methods' mean errors are PBE0-D3(BJ) 11.1% on 14, r²SCAN-D4 15.0% on 14, B2GP-PLYP-D3(BJ) 5.4% on 14, CCSD(T) 1.2% on 14.", "On 16 measured thresholds of dissociative ionisation (of halomethanes, three hydrides and three carbonyls), ωB97M-V is off by a mean of 0.25 eV (2.1%), which passes the limit of 3% that was set beforehand, as do its trends. It had no case like this one, so this counts as unchecked.", "Vertical affinities and the other thresholds have no check of their own."], "check_of_the_search": "120 of these molecules, of up to 25 atoms, were drawn at random and calculated again from other starts, with twice the search. Of 63 main-group ones, 59 kept their ionisation energies and adiabatic affinity within 0.05 eV (about 0.5% of an ionisation energy), and in 1 a value changed by over 0.2 eV or only one search found the ion. Of 57 with a transition metal, 54 kept their ionisation energies and adiabatic affinity within 0.05 eV (about 0.5% of an ionisation energy), and in none a value changed by over 0.2 eV or only one search found the ion.", "check_in_a_second_code": "Psi4 1.11 repeated ωB97M-V's single points for 56 small molecules drawn at random, from its own first guess and with no search for the electronic state. Of 99 adiabatic ionisation energies and affinities, 88 agree within 0.02 eV (about 0.2% of an ionisation energy, or 1% of an affinity), and 9 differ by over 0.1 eV. In 8 of those Psi4's total energies are the higher, as they would be if it stopped in a higher state. The median difference is 0.3 meV. ", "doubts": ["Some of these results are doubtful; see the notes after them."], "ionisation": {"vertical_ionisation_energy": {"eV": {"ωB97M-V": 8.07, "PBE0-D3(BJ)": 8.08, "r²SCAN-D4": 8.09, "B2GP-PLYP-D3(BJ)": 8.33}, "agreement": "They agree on its sign, and span 0.26 eV (3% of ωB97M-V's).", "of_which_eV": {"spin–orbit": 0.0}}, "adiabatic_ionisation_energy": {"eV": {"ωB97M-V": 7.32, "PBE0-D3(BJ)": 7.42, "r²SCAN-D4": 7.47, "B2GP-PLYP-D3(BJ)": 7.66}, "agreement": "They agree on its sign, and span 0.34 eV (5% of ωB97M-V's).", "of_which_eV": {"zero-point": -0.02, "spin–orbit": 0.0}}, "the_ion's_relaxation_from_the_neutral's_structure_in_ωB97M-V_eV": -0.74, "the_orbital_that_is_emptied_in_ωB97M-V": {"percent_on": {"C 2p": 44, "Ru 4d": 34, "C 2s": 8, "O 2p": 6, "H 1s": 5}, "rms_radius_Å": 2.0, "without_that_electron_it_is_a": "doublet"}}, "attachment": {"adiabatic_electron_affinity": {"the_ion_is": "rearranged", "eV": {"ωB97M-V": 0.14, "PBE0-D3(BJ)": 0.37, "r²SCAN-D4": 0.54, "B2GP-PLYP-D3(BJ)": 0.37}, "agreement": "They agree on its sign, and span 0.40 eV (286% of ωB97M-V's).", "of_which_eV": {"zero-point": 0.12, "spin–orbit": 0.0}}, "anion's_vertical_detachment_energy": {"the_ion_is": "rearranged", "eV": {"ωB97M-V": 2.02, "PBE0-D3(BJ)": 2.11, "r²SCAN-D4": 2.14, "B2GP-PLYP-D3(BJ)": 2.2}, "agreement": "They agree on its sign, and span 0.18 eV (9% of ωB97M-V's).", "of_which_eV": {"spin–orbit": 0.0}}, "the_extra_electron's_orbital_in_the_relaxed_anion_in_ωB97M-V": {"percent_on": {"Ru 4d": 38, "C 2p": 30, "C 2s": 12, "O 2p": 9, "beyond the free atoms' filled and partly filled shells": 8}, "rms_radius_Å": 2.0, "without_that_electron_it_is_a": "singlet"}, "notes": ["At the neutral's structure, Ru(dmbd)(CO)3⁻ isn't bound in these calculations, so no vertical affinity is given.", "Ru(dmbd)(CO)3⁻ has 1 stretched or broken Ru–C bond (3.61 Å).", "A spectrum is unlikely to show the adiabatic value, since that form is so unlike the neutral, and a barrier may lie between them.", "In ωB97M-V a doublet form of Ru(dmbd)(CO)3⁻ with the neutral's bonds lies 0.11 eV higher at 0 K, and gives an affinity of 0.03 eV.", "With its dipole of 2.6 D in ωB97M-V, the neutral may hold an electron very weakly at its own structure, farther out than these bases reach."]}, "breaking": {"a_threshold_is": "The least energy that an electron has to bring, for two parts at rest in their lowest forms. An ion can appear later than that, since no barrier or rate of breaking is calculated, and attachment happens only at the molecule's resonances, which aren't calculated either. A negative threshold means that the step gives out energy. To break a bond into neutrals or an ion pair, an electron usually has to excite the molecule first, which can take several eV more than the energy given. Only the breaks that are listed were calculated, and another, such as one within a ligand or the loss of H2 or HX, may need less.", "breaks": [{"parts": [{"species": "Ru(CO)3", "name": "tricarbonylruthenium", "spins": {"Ru(CO)3": "singlet", "Ru(CO)3⁺": "doublet", "Ru(CO)3⁻": "doublet"}, "in_ωB97M-V_eV": {"adiabatic ionisation energy": 7.16, "adiabatic electron affinity": 1.58}}, {"species": "dmbd", "name": "2,3-dimethyl-1,3-butadiene", "spins": {"dmbd": "singlet", "dmbd⁺": "doublet"}, "in_ωB97M-V_eV": {"adiabatic ionisation energy": 8.38}, "notes": ["No form of dmbd⁻ was found that holds its electron and lies less than 1 eV above dmbd, in ωB97X-D3(BJ) and without zero-point energy."]}], "thresholds": [{"bond dissociation energy at 0 K": "Ru(dmbd)(CO)3 → Ru(CO)3 + dmbd", "eV": {"ωB97M-V": 2.87, "PBE0-D3(BJ)": 2.86, "r²SCAN-D4": 2.84, "B2GP-PLYP-D3(BJ)": 3.06}, "agreement": "They agree on its sign, and span 0.22 eV (8% of ωB97M-V's).", "of_which_eV": {"zero-point": -0.1, "spin–orbit": 0.0}}, {"dissociative ionisation": "e⁻ + Ru(dmbd)(CO)3 → Ru(CO)3⁺ + dmbd + 2 e⁻", "eV": {"ωB97M-V": 10.03, "PBE0-D3(BJ)": 10.33, "r²SCAN-D4": 10.53, "B2GP-PLYP-D3(BJ)": 10.86}, "agreement": "They agree on its sign, and span 0.83 eV (8% of ωB97M-V's).", "of_which_eV": {"zero-point": -0.1, "spin–orbit": -0.01}, "dissociation_energy_of_Ru(dmbd)(CO)3⁺_into_these_in_ωB97M-V_eV": 2.71}, {"dissociative ionisation": "e⁻ + Ru(dmbd)(CO)3 → Ru(CO)3 + dmbd⁺ + 2 e⁻", "eV": {"ωB97M-V": 11.25, "PBE0-D3(BJ)": 11.1, "r²SCAN-D4": 11.0, "B2GP-PLYP-D3(BJ)": 11.5}, "agreement": "They agree on its sign, and span 0.50 eV (4% of ωB97M-V's).", "of_which_eV": {"zero-point": -0.16, "spin–orbit": 0.0}, "dissociation_energy_of_Ru(dmbd)(CO)3⁺_into_these_in_ωB97M-V_eV": 3.93}, {"dissociative attachment": "e⁻ + Ru(dmbd)(CO)3 → Ru(CO)3⁻ + dmbd", "eV": {"ωB97M-V": 1.29, "PBE0-D3(BJ)": 1.04, "r²SCAN-D4": 0.84, "B2GP-PLYP-D3(BJ)": 1.08}, "agreement": "They agree on its sign, and span 0.45 eV (35% of ωB97M-V's).", "of_which_eV": {"zero-point": -0.14, "spin–orbit": 0.0}, "dissociation_energy_of_Ru(dmbd)(CO)3⁻_into_these_in_ωB97M-V_eV": 1.43}, {"ion pair": "e⁻ + Ru(dmbd)(CO)3 → Ru(CO)3⁻ + dmbd⁺ + e⁻", "eV": {"ωB97M-V": 9.67, "PBE0-D3(BJ)": 9.29, "r²SCAN-D4": 9.0, "B2GP-PLYP-D3(BJ)": 9.52}, "agreement": "They agree on its sign, and span 0.67 eV (7% of ωB97M-V's).", "of_which_eV": {"zero-point": -0.2, "spin–orbit": 0.0}}]}, {"parts": [{"species": "Ru(dmbd)(CO)2", "name": "dicarbonyl(2,3-dimethylbutadiene)ruthenium", "spins": {"Ru(dmbd)(CO)2": "singlet", "Ru(dmbd)(CO)2⁺": "doublet", "Ru(dmbd)(CO)2⁻": "doublet"}, "in_ωB97M-V_eV": {"adiabatic ionisation energy": 6.72, "adiabatic electron affinity": 1.14}}, {"species": "CO", "name": "carbon monoxide", "spins": {"CO": "singlet", "CO⁺": "doublet"}, "in_ωB97M-V_eV": {"adiabatic ionisation energy": 14.21}, "notes": ["No form of CO⁻ was found that holds its electron and lies less than 1 eV above CO, in ωB97X-D3(BJ) and without zero-point energy."]}], "thresholds": [{"bond dissociation energy at 0 K": "Ru(dmbd)(CO)3 → Ru(dmbd)(CO)2 + CO", "eV": {"ωB97M-V": 1.65, "PBE0-D3(BJ)": 1.84, "r²SCAN-D4": 1.9, "B2GP-PLYP-D3(BJ)": 1.87}, "agreement": "They agree on its sign, and span 0.25 eV (15% of ωB97M-V's).", "of_which_eV": {"zero-point": -0.12, "spin–orbit": 0.0}}, {"dissociative ionisation": "e⁻ + Ru(dmbd)(CO)3 → Ru(dmbd)(CO)2⁺ + CO + 2 e⁻", "eV": {"ωB97M-V": 8.37, "PBE0-D3(BJ)": 8.72, "r²SCAN-D4": 8.88, "B2GP-PLYP-D3(BJ)": 9.06}, "agreement": "They agree on its sign, and span 0.69 eV (8% of ωB97M-V's).", "of_which_eV": {"zero-point": -0.12, "spin–orbit": -0.01}, "dissociation_energy_of_Ru(dmbd)(CO)3⁺_into_these_in_ωB97M-V_eV": 1.05}, {"dissociative ionisation": "e⁻ + Ru(dmbd)(CO)3 → Ru(dmbd)(CO)2 + CO⁺ + 2 e⁻", "eV": {"ωB97M-V": 15.87, "PBE0-D3(BJ)": 15.82, "r²SCAN-D4": 15.73, "B2GP-PLYP-D3(BJ)": 15.9}, "agreement": "They agree on its sign, and span 0.17 eV (1% of ωB97M-V's).", "of_which_eV": {"zero-point": -0.11, "spin–orbit": 0.0}, "dissociation_energy_of_Ru(dmbd)(CO)3⁺_into_these_in_ωB97M-V_eV": 8.54}, {"dissociative attachment": "e⁻ + Ru(dmbd)(CO)3 → Ru(dmbd)(CO)2⁻ + CO", "eV": {"ωB97M-V": 0.51, "PBE0-D3(BJ)": 0.61, "r²SCAN-D4": 0.54, "B2GP-PLYP-D3(BJ)": 0.62}, "agreement": "They agree on its sign, and span 0.11 eV (22% of ωB97M-V's).", "of_which_eV": {"zero-point": -0.18, "spin–orbit": 0.0}, "dissociation_energy_of_Ru(dmbd)(CO)3⁻_into_these_in_ωB97M-V_eV": 0.64}, {"ion pair": "e⁻ + Ru(dmbd)(CO)3 → Ru(dmbd)(CO)2⁻ + CO⁺ + e⁻", "eV": {"ωB97M-V": 14.72, "PBE0-D3(BJ)": 14.59, "r²SCAN-D4": 14.38, "B2GP-PLYP-D3(BJ)": 14.65}, "agreement": "They agree on its sign, and span 0.34 eV (2% of ωB97M-V's).", "of_which_eV": {"zero-point": -0.18, "spin–orbit": 0.0}}]}], "notes": ["In ωB97M-V the lowest dissociative ionisation here is e⁻ + Ru(dmbd)(CO)3 → Ru(dmbd)(CO)2⁺ + CO + 2 e⁻, at 8.37 eV. It's the lowest in the other methods too.", "In ωB97M-V the lowest dissociative attachment here is e⁻ + Ru(dmbd)(CO)3 → Ru(dmbd)(CO)2⁻ + CO, at 0.51 eV. It's the lowest in the other methods too."]}, "structures": [{"species": "Ru(dmbd)(CO)3", "spin": "singlet", "in_ωB97X-D3(BJ)": {"parts": [{"part": "Ru", "count": 1, "Hirshfeld_charge_e": 0.29}, {"part": "dmbd", "count": 1, "distances_Å": {"Ru–C": [2.167, 2.167, 2.183, 2.183]}, "Hirshfeld_charge_e": -0.13}, {"part": "CO", "count": 3, "distances_Å": {"Ru–C": 1.924}, "Hirshfeld_charge_e": -0.05}], "angles_degrees": {"C–Ru–C": [93, 99], "C–Ru–dmbd": [119, 120, 121]}, "zero_point_energy_eV": 4.664, "atoms_Å": "Ru 0.000 0.000 0.000; C -1.808 0.086 1.191; C -1.164 1.380 1.228; C -0.726 2.002 2.531; C -0.911 1.984 -0.042; C -0.187 3.298 -0.195; C -1.335 1.219 -1.195; H -1.868 -0.445 2.147; H -2.685 -0.063 0.556; H -0.604 1.229 3.302; H 0.219 2.555 2.443; H -1.500 2.704 2.885; H 0.590 3.447 0.568; H -0.907 4.130 -0.116; H 0.285 3.362 -1.186; H -1.014 1.605 -2.167; H -2.335 0.777 -1.212; C 1.054 -0.676 1.461; O 1.651 -1.062 2.356; C 1.544 0.498 -1.033; O 2.440 0.826 -1.663; C -0.428 -1.658 -0.871; O -0.750 -2.621 -1.392"}}, {"species": "Ru(dmbd)(CO)3⁺", "spin": "doublet", "⟨S²⟩_in_ωB97M-V": 0.75, "starts_relaxed": {"by the learned potential": 28, "by DFT": 3}, "in_ωB97X-D3(BJ)": {"parts": [{"part": "Ru", "count": 1, "Hirshfeld_charge_e": 0.37, "Hirshfeld_spin": 0.54}, {"part": "dmbd", "count": 1, "distances_Å": {"Ru–C": [2.215, 2.215, 2.262, 2.262]}, "Hirshfeld_charge_e": 0.36, "Hirshfeld_spin": 0.27}, {"part": "CO", "count": 2, "distances_Å": {"Ru–C": 1.96}, "Hirshfeld_charge_e": 0.09, "Hirshfeld_spin": 0.07}, {"part": "CO", "count": 1, "distances_Å": {"Ru–C": 1.944}, "Hirshfeld_charge_e": 0.09, "Hirshfeld_spin": 0.05}], "angles_degrees": {"C–Ru–C": [94, 95], "C–Ru–dmbd": [106, 129]}, "zero_point_energy_eV": 4.648, "atoms_Å": "Ru 0.000 0.000 0.000; C 0.401 -2.165 -0.516; C -0.720 -2.068 0.331; C -2.085 -2.508 -0.134; C -0.549 -1.403 1.623; C -1.732 -1.142 2.520; C 0.728 -0.902 1.943; H 1.405 -2.336 -0.122; H 0.240 -2.519 -1.537; H -2.353 -3.434 0.401; H -2.871 -1.770 0.073; H -2.079 -2.734 -1.209; H -1.478 -0.415 3.302; H -2.618 -0.789 1.976; H -2.005 -2.087 3.018; H 0.822 -0.272 2.831; H 1.640 -1.425 1.650; C -0.626 0.469 -1.798; O -0.955 0.710 -2.852; C -0.299 1.781 0.763; O -0.434 2.801 1.231; C 1.871 0.332 -0.411; O 2.965 0.501 -0.638"}}, {"species": "Ru(dmbd)(CO)3⁻", "spin": "doublet", "⟨S²⟩_in_ωB97M-V": 0.76, "starts_relaxed": {"by the learned potential": 24, "by DFT": 3}, "in_ωB97X-D3(BJ)": {"parts": [{"part": "Ru", "count": 1, "Hirshfeld_charge_e": 0.22, "Hirshfeld_spin": 0.54}, {"part": "dmbd", "count": 1, "distances_Å": {"Ru–C": [2.151, 2.157, 2.933, 3.612]}, "Hirshfeld_charge_e": -0.52, "Hirshfeld_spin": 0.12}, {"part": "CO", "count": 2, "distances_Å": {"Ru–C": 1.907}, "Hirshfeld_charge_e": -0.24, "Hirshfeld_spin": 0.12}, {"part": "CO", "count": 1, "distances_Å": {"Ru–C": 1.865}, "Hirshfeld_charge_e": -0.22, "Hirshfeld_spin": 0.08}], "angles_degrees": {"C–Ru–C": [97, 100, 105], "C–Ru–dmbd": [105, 123, 124]}, "zero_point_energy_eV": 4.544, "atoms_Å": "Ru 0.000 0.000 0.000; C 0.374 -1.558 1.435; C 1.131 -1.822 0.228; C 2.648 -1.711 0.298; C 0.593 -2.759 -0.799; C 1.371 -2.847 -2.097; C -0.517 -3.515 -0.647; H 0.940 -1.273 2.329; H -0.511 -2.158 1.671; H 3.115 -2.684 0.556; H 2.934 -0.987 1.075; H 3.093 -1.363 -0.647; H 2.344 -3.343 -1.939; H 0.816 -3.421 -2.854; H 1.572 -1.841 -2.498; H -1.103 -3.509 0.275; H -0.891 -4.130 -1.472; C 0.038 0.454 -1.852; O 0.093 0.751 -2.973; C -1.598 0.800 0.678; O -2.536 1.317 1.125; C 1.248 1.264 0.570; O 1.986 2.100 0.900"}}], "notes_on_the_results": {"doubts": ["ωB97M-V lies 0.35 eV outside the other functionals' range for e⁻ + Ru(dmbd)(CO)3 → Ru(dmbd)(CO)2⁺ + CO + 2 e⁻, so the main value is unsure. In smaller compounds of transition metals where it did so, CCSD(T) usually lay towards the others."]}, "run_times": ["ωB97X-D3(BJ) relaxations of a neutral species, with its vibrations, and its single points in four functionals and with spin–orbit coupling, and its ions at that structure, its Hartree–Fock orbitals and its dipole in small fields, in PySCF, 2 runs (21 to 23 atoms): 1,509 to 2,162 s each on 16 vCPUs (AMD EPYC).", "search over the ions' shapes, conformers and spins, with the learned potential OrbMol-v2, 4 runs (7 to 23 atoms): 23 to 192 s each on 4 vCPUs (AMD EPYC).", "ωB97X-D3(BJ) relaxations of a cation, with its vibrations, and its single points in four functionals and with spin–orbit coupling, in PySCF, 2 runs (21 to 23 atoms): 1,220 to 2,966 s each on 16 vCPUs (AMD EPYC, Intel Xeon).", "ωB97X-D3(BJ) relaxations of an anion, with its vibrations, and its single points in four functionals and with spin–orbit coupling, in PySCF, 2 runs (21 to 23 atoms): 2,867 to 3,571 s each on 16 vCPUs (AMD EPYC).", "ωB97X-D3(BJ) relaxations of an anion, with its vibrations, and its single points in four functionals and with spin–orbit coupling, in PySCF, 2 runs (7 to 23 atoms): 928 to 2,200 s each on 8 vCPUs (AMD EPYC, Intel Xeon).", "ωB97X-D3(BJ) relaxations of a neutral species, with its vibrations, and its single points in four functionals and with spin–orbit coupling, and its ions at that structure, its Hartree–Fock orbitals and its dipole in small fields, in PySCF, 2 runs (7 to 16 atoms): 294 to 839 s each on 8 vCPUs (AMD EPYC).", "ωB97X-D3(BJ) relaxations of a cation, with its vibrations, and its single points in four functionals and with spin–orbit coupling, in PySCF, 2 runs (7 to 16 atoms): 214 to 746 s each on 8 vCPUs (AMD EPYC, Intel Xeon).", "ωB97X-D3(BJ) relaxations of an anion, in PySCF (16 atoms): 77 s on 8 vCPUs (AMD EPYC).", "ωB97X-D3(BJ) relaxations of a neutral species, with its vibrations, and its single points in four functionals and with spin–orbit coupling, and its ions at that structure, its Hartree–Fock orbitals and its dipole in small fields, in PySCF (2 atoms): 21 s on 4 vCPUs (AMD EPYC).", "ωB97X-D3(BJ) relaxations of a cation, with its vibrations, and its single points in four functionals and with spin–orbit coupling, in PySCF (2 atoms): 26 s on 4 vCPUs (AMD EPYC).", "ωB97X-D3(BJ) relaxations of an anion, in PySCF (2 atoms): 14 s on 4 vCPUs (AMD EPYC)."]}